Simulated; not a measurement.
{"material": "amorphous N₄₆Si₄₆H₈ at 2.984 g/cm³", "nominal_atomic_percent": {"H": 8.0, "N": 46.0, "Si": 46.0}, "how_its_cells_were_made": "Learned potentials (NEPs) cooled 6 melts of about 106 atoms (starting temperature 4000 K) at 8.8 to 35 K/ps, at the stated density. Of several coolings of each, the amorphous one of lowest energy was annealed by the learned potential PET-MAD. The amorphous ones were 2 from NEP89 and 3 from the NEP fitted to PBEsol. VASP, in r²SCAN+rVV10 without spin, then relaxed each glass's atoms at 0 K. Springs hindered gas molecules from forming while it was hot. The density is an input. So fast a quench leaves far more dangling bonds than a real film has, and the composition may really crystallise or unmix.", "remarks": ["Some of these results are doubtful; see the notes after them."], "cell": "Number 4 of 5. One cell's values scatter about the glass's.", "atoms_in_the_cell": {"H": 9, "N": 49, "Si": 49}, "structure": {"method": "A learned potential's quench, last relaxed in r²SCAN+rVV10 by our DFT code.", "cubic_cell_side_angstrom": 10.485, "positions_angstrom": {"H": [[2.41, 7.42, 4.85], [8.11, 4.2, 4.36], [6.31, 2.97, 10.4], [8.16, 2.45, 3.25], [6.92, 3.84, 1.76], [5.02, 5.6, 7.67], [8.16, 3.7, 9.11], [10.41, 8.46, 7.53], [4.27, 4.56, 5.38]], "N": [[0.95, 10.17, 2.71], [10.41, 7.02, 0.31], [8.51, 6.04, 9.29], [1.61, 0.42, 8.08], [2.34, 5.72, 10.43], [8.67, 0.11, 2.19], [3.19, 7.34, 4.21], [3.87, 9.58, 7.62], [2.31, 0.24, 5.26], [3.88, 9.87, 2.19], [2.22, 2.54, 3.87], [0.13, 5.9, 8.04], [8.55, 10.21, 7.2], [8.25, 2.42, 6.32], [6.37, 8.94, 2.58], [3.24, 4.78, 2.33], [4.37, 6.87, 1.77], [0.79, 3.11, 1.89], [4.54, 1.46, 9.27], [4.94, 8.67, 10.25], [2.07, 8.31, 9.28], [7.9, 5.21, 6.71], [5.92, 3.32, 7.86], [6.03, 0.67, 1.09], [1.75, 5.07, 5.64], [9.96, 1.74, 8.98], [2.48, 4.66, 7.88], [7.7, 1.19, 9.57], [2.07, 7.95, 1.58], [9.46, 7.94, 2.81], [9.13, 5.14, 1.88], [5.94, 0.76, 6.95], [5.34, 9.04, 5.28], [0.74, 2.73, 6.81], [10.24, 3.74, 4.49], [6.53, 8.6, 7.86], [3.45, 2.39, 6.56], [10.06, 9.58, 9.38], [0.21, 8.91, 5.06], [10.18, 1.27, 4.4], [3.54, 2.07, 1.35], [7.72, 8.89, 0.11], [2.06, 2.72, 9.54], [4.34, 4.4, 10.12], [1.01, 6.02, 3.05], [7.61, 0.2, 4.68], [2.09, 0.1, 0.21], [7.9, 8.23, 5.23], [9.64, 6.28, 5.01]], "Si": [[9.89, 2.64, 5.76], [1.68, 7.27, 0.09], [5.41, 9.6, 6.92], [3.3, 1.66, 4.92], [10.16, 6.52, 2.11], [9.0, 0.33, 8.74], [8.03, 5.54, 4.99], [6.19, 6.04, 3.77], [4.84, 8.53, 1.6], [2.7, 6.58, 2.76], [4.69, 7.4, 5.07], [0.49, 5.29, 4.54], [4.66, 0.98, 2.16], [7.01, 3.74, 6.54], [9.45, 8.6, 0.11], [9.98, 9.45, 2.09], [6.73, 9.21, 4.3], [2.71, 4.33, 9.45], [6.09, 1.43, 10.08], [1.28, 9.85, 9.37], [3.05, 1.52, 10.29], [10.0, 3.87, 0.97], [2.27, 9.67, 1.71], [2.61, 3.2, 2.3], [10.11, 5.58, 9.69], [5.49, 4.02, 4.69], [7.23, 9.95, 1.46], [0.88, 10.33, 4.42], [3.86, 5.47, 0.91], [7.35, 5.28, 1.82], [2.22, 3.66, 6.55], [5.81, 4.18, 9.33], [6.45, 8.18, 9.57], [8.92, 6.29, 7.62], [7.55, 0.84, 6.29], [0.97, 8.25, 6.53], [0.56, 2.62, 3.52], [7.0, 5.99, 10.05], [1.73, 6.09, 7.09], [8.78, 2.58, 9.87], [3.8, 8.35, 8.88], [1.0, 1.99, 8.34], [8.55, 1.06, 3.59], [4.07, 6.68, 7.28], [5.36, 1.8, 4.11], [4.83, 1.97, 7.58], [2.38, 10.0, 6.84], [9.43, 7.9, 4.53], [8.07, 8.48, 6.98]]}}, "density": {"method": "It's an input.", "g_per_cm3": 2.98}, "pressure": {"method": "The static pressure at that density, in r²SCAN+rVV10 by our DFT code.", "known_error": "It was within 1.5 GPa of VASP's in 19 films. It depends on the quench, and isn't a prediction of a deposited film's stress.", "gpa": 2.9}, "thermal_conductivity": {"method": "Calculated by the harmonic theory of Allen and Feldman, in r²SCAN+rVV10 without spin, by our plane-wave PAW DFT code. That relaxed the cell's atoms again at its volume, to 0.003 eV/Å, and found its force constants by perturbation theory, at 500 eV and the k-point (¼, ¼, ¼). They were interpolated to 4×4×4 wavevectors, with the long-ranged forces of the Born charges. A mode's diffusivity sums its couplings to the others by the heat flux, and we gave that sum's delta function a Gaussian's standard deviation of 1.7 meV, which is four spacings of the lower half of the modes. The modes have Bose–Einstein statistics, and the structure is frozen at every temperature. Anharmonicity, the long free paths of sound waves, any electrons' heat and a film's interfaces are left out.", "known_error": "It failed its check, and can read far too low. For 17 films of silicon nitride, silicon and carbon at room temperature, it gave a median 0.7 of the measured value, and 0.4 to 1.0 for eight in ten. It told them apart no better than one constant does. Hydrogenated silicon came out at a third of the measured value, and a bulk diamond-like carbon at under a tenth. Three carbon films read 0.8 to 1.5 at room temperature, and 0.4 to 0.9 at 100 K.", "cautions": ["Some of these results are doubtful; see the notes after them."], "at_300_k_w_per_m_k": 1.29, "along_x_y_and_z_at_300_k_w_per_m_k": [1.33, 1.21, 1.34], "by_temperature_w_per_m_k": {"100 K": 0.501, "150 K": 0.794, "200 K": 1.01, "250 K": 1.18, "300 K": 1.29, "400 K": 1.45, "500 K": 1.54, "600 K": 1.6}, "notes_on_the_results": {"cautions": ["In this cell, halving or doubling the Gaussian changes the value at 300 K by 10%.", "In this cell, halving or doubling the Gaussian changes the value at 100 K by 24%."]}}, "dielectric_response": {"method": "Perturbation theory in r²SCAN+rVV10 by our DFT code, on a shifted 2×2×2 mesh, with the ions' part from the harmonic modes at Γ. One soft mode can dominate that part in a cell.", "known_error": "These weren't checked against measurements, and defect levels in a quenched cell's gap can inflate them. In 16 cells the electronic constant was a median 7% above that of a method in VASP, and the static one 11%.", "electronic_dielectric_constant": 5.57, "static_dielectric_constant": 10.2, "mean_born_charges_e": {"H": -0.48, "N": -2.73, "Si": 2.81}}, "notes_on_the_results": {"remarks": ["1 of the 6 melts ended with crystallites or stacked layers, and is left out."]}, "run_times": ["r²SCAN+rVV10 relaxation, perturbation theory with a field and Allen–Feldman sums in our DFT code (107 atoms): 632 s on 16 vCPUs (AMD EPYC)."]}